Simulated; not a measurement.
{"formula": "Li8N2Te", "space_group": "I4_1md", "property": "point defect", "of": {"defect": "F on Te's site"}, "method": {"name": "r²SCAN supercell at one k-point, searched from several starting structures in PBEsol, corrected for its size, and set against HSE06's band edges", "program": "VASP 6.6.1, with our DFT code for the band edges and the permittivity, and pydefect 0.10.1 for the correction"}, "notes": ["Charges from +1 to −1 were calculated, in a supercell of 88 atoms whose images lie 10.1 Å apart. There, at one mean-value k-point, away from Γ, VASP relaxed twelve defect structures with PBEsol, and then, with r²SCAN, the best at each charge that the defect held. A relaxation stops, often at its first step in the second functional, once it is predicted to gain under 4 meV more in the first or 8 meV in the second, and that gain is counted. One that runs out of steps may have up to 50 meV left. The size correction (after Kumagai and Oba) uses a static permittivity of 14.9 to 15.2 by axis.", "The remaining notes are on the crystal's structure and ground state.", "The gap in r²SCAN is typically 20 to 30% too narrow, by our tests."], "caution": "Some of these results are doubtful; see the notes after them.", "structure": {"cell": {"a": 7.167, "c": 10.191}, "sites": [["Li", "4a", 0, 0, 0], ["Li", "4a", 0, 0, 0.4178], ["Li", "8b", 0, 0.1542, 0.1845], ["Li", "16c", 0.1861, 0.2456, 0.5476], ["N", "8b", 0, 0.269, 0.3759], ["Te", "4a", 0, 0, 0.7296]], "relaxed_in": "r²SCAN", "starting_structure": "a calculated one from the Materials Project"}, "values": {"host_band_gap_eV": 3.39, "stable_charges": [1, 0, -1], "transition_levels": [{"charges": "+1/0", "above_valence_band_eV": 1.71, "below_conduction_band_eV": 1.67}, {"charges": "0/-1", "above_valence_band_eV": 2.37, "below_conduction_band_eV": 1.02}], "formation_energy_with_fermi_level_at_valence_band_top_eV": {"+1": -0.49, "0": 1.23, "-1": 3.59}, "formation_energy_with_fermi_level_in_mid_gap_eV": 1.21, "growth_for_these_energies": {"favours_the_defect": "most", "chemical_potentials_from_elements_at_0_K_eV": {"F": -6.34, "Te": -3.86}, "in_equilibrium_with": ["elemental Li", "solid Li₃N from the Materials Project", "solid LiF from the Materials Project"]}, "unpaired_electrons": {"+1": 0, "0": 1, "-1": 0}, "capture_of_a_carrier": {"charge_before": 0, "captures": "hole", "zero_phonon_line_eV": 1.71, "relaxation_energy_eV": 0.54, "mean_phonon_energy_meV": 54, "huang_rhys_factor": 10.0, "classical_barrier_to_nonradiative_capture_eV": 0.64, "emission_peak_if_radiative_eV": 1.18, "emission_width_at_300_K_eV": 0.45}}, "ground_state": {"method": "r²SCAN", "program": "our DFT code", "energy_above_hull_meV_per_atom": 0, "magnetic_order": "none"}, "notes_on_the_results": {"notes": ["Aligned by the mean electrostatic potential, HSE06's valence-band top lies 0.53 eV below r²SCAN's, and its conduction-band bottom 0.10 eV below r²SCAN's, whose gap is 2.96 eV with the supercell's settings. These values leave out spin–orbit coupling, which narrows the ground state's gap by 0.04 eV. Unless it is said below, a deep level stays put while those edges move, so its depth changes by that edge's shift.", "At a charge of +1, it has 6 Li at 1.97 to 3.32 Å, where Te had 12 Li at 2.76 to 3.24 Å (of which 7 Li are now 3.39 to 4.39 Å away), and lies 1.4 Å off the site. At a charge of 0, with one unpaired electron, it has 6 Li at 1.93 to 3.34 Å, where Te had 12 Li at 2.76 to 3.24 Å (of which 7 Li are now 3.47 to 4.38 Å away), and lies 1.6 Å off the site. At a charge of −1, it has 6 Li at 1.87 to 3.36 Å, where Te had 12 Li at 2.76 to 3.24 Å (of which 7 Li are now 3.49 to 4.35 Å away), and lies 1.7 Å off the site.", "At a charge of 0 the defect can capture a hole from the valence-band top, which frees 1.71 eV. The atoms then move, by 2.0 amu^½ Å in mass-weighted distance, and give 0.54 eV to phonons, so the emission peaks at 1.18 eV. Of that relaxation, 0.21 eV is the correction for the cell's size, mostly for the ions' polarisation beyond it. The motion and its forces are only those within the cell. By the forces that set off that motion, the phonons' mean energy is 54 meV, and so the Huang–Rhys factor is 10. That makes the band 0.40 eV wide at half its height in the cold, and 0.45 eV at 300 K. The two states' parabolas cross 0.64 eV up, which is the classical barrier to capture without light. Any error in HSE06's gap passes into these energies. Stiff modes rule the phonons' mean energy, so the Huang–Rhys factor is a lower bound. The hole is taken from its band's edge, though by this method it first traps itself in this crystal, by perhaps 0.24 eV, which would lower the zero-phonon line by as much. In our tests in GaN, this method's emission peaks were 0.15 to 0.9 eV too low.", "F₂ and N₂ are taken as no richer than at 1000 K and 1 bar, and all else is at 0 K. With the Fermi level less than 0.49 eV above the valence-band top its energy is below zero, so it would form until it had pushed the Fermi level back.", "Only the nearest neighbours are listed, so longer bonds may be left out. HSE06 often makes so wide a gap too narrow, by a few tenths of an eV or, in the widest, by over 2 eV, so levels may lie further from one edge or both than is given, and one just inside the true gap may be missed. The edges' error also passes into the formation energies of charged states, and of those with a shallow or localised carrier."], "on_the_method": {"known_error": "Twenty donors' levels were 0.15 eV from measured ones on average, but the seven deeper than 0.1 eV were 0.4 off and the worst 1.4; formation energies were 0.5 eV off for Schottky and Frenkel pairs, nearly all in halides, and a like calculation of neutral oxygen vacancies was 0.8 eV off."}}, "run_times": {"this_property": ["Our DFT code, r²SCAN single point (22 atoms, 75 k-points): 12 s on 4 vCPUs (AMD EPYC).", "Our DFT code, HSE06 single point with band energies (22 atoms, 75 k-points, bands at 4 k-points): 1.8 min on 16 vCPUs (AMD EPYC).", "Our DFT code, r²SCAN single point with band energies (22 atoms, 75 k-points, bands at 4 k-points): 11 s on 4 vCPUs (AMD EPYC).", "Our DFT code, r²SCAN DFPT Γ-point phonons, permittivity and Born charges with their ground state (22 atoms, 75 k-points, further k-points of its own for the field's response): 39 s on 16 vCPUs (AMD EPYC).", "pydefect, finite-size charge corrections, 12 runs: 2 to 4 s each on 4 vCPUs (AMD EPYC), summing to 30 s.", "Its runs, timed or not, include those on the perfect crystal, and any on an element, but not those behind its hull of competing phases."]}}